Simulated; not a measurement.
{"formula": "LiAlAs2O7", "space_group": "C2", "property": "lattice thermal conductivity", "of": {"temperature_K": 300}, "method": {"name": "the phonons' Boltzmann equation with three-phonon, four-phonon and isotope scattering, and wave-like tunnelling between branches, on forces from r²SCAN", "program": "The DFT code, phono3py 4.13 and FourPhonon 1.3, with our own scripts for the force constants", "known_error": "In our test of r²SCAN near 300 K on 44 crystals that are bonded in three dimensions, it lay typically 13% above single crystals' measured values and 50% above polycrystals', and one in ten was off by a factor of 2."}, "notes": ["The crystal is taken as perfectly ordered, and any mixing of its elements on one kind of site, as in a solid solution, would usually lower the conductivity, and greatly if their masses differ widely.", "The conductivity is a mean over directions, for the perfect lattice as it is at 0 K, whether or not that survives to this temperature.", "The force constants were fitted to the forces in 142 randomly displaced supercells, with Born charges found by perturbation theory with r²SCAN.", "The strongest bonds set the cubic forces' share, which says little of a loosely held atom.", "The carriers' medians are weighted by the heat that each mode carries, and that of the free path needn't be the product of the other two. These medians follow whichever modes still carry the heat, so more scattering can raise them.", "Branches are counted from the lowest at each wavevector.", "The phonons' mesh has 770 wavevectors, and a listed mode's share of the heat is that of all its equivalent wavevectors together. The modes nearest Γ also stand for the longer waves that the mesh misses, so their shares, and those of the lowest frequencies, depend on the mesh.", "Tunnelling between branches is in the conductivity, and is left out of the shares of the heat and of the medians.", "An element's sites are numbered in the order in which the structure lists them.", "Wavevectors q are in the reciprocal axes of the conventional cell.", "The remaining notes are on the crystal's structure and ground state.", "The gap in r²SCAN is typically 20 to 30% too narrow, by our tests."], "structure": {"cell": {"a": 6.595, "b": 8.008, "c": 4.642, "beta": 104.28}, "sites": [["Li", "2a", 0, 0, 0], ["Al", "2a", 0, 0.3749, 0], ["As", "4c", 0.2142, 0.7175, 0.406], ["O", "2b", 0, 0.8115, 0.5], ["O", "4c", 0.1056, 0.1972, 0.2706], ["O", "4c", 0.1487, 0.5302, 0.2641], ["O", "4c", 0.2459, 0.3583, 0.8418]], "relaxed_in": "r²SCAN", "starting_structure": "a calculated one from the Materials Project"}, "values": {"conductivity_W_per_m_K": 5.1, "conductivity_by_axis_W_per_m_K": {"a": 5.0, "b": 4.5, "c": 6.0}, "principal_conductivities_W_per_m_K": [4.5, 4.7, 6.1], "isotopically_pure_conductivity_W_per_m_K": 5.1, "conductivity_in_100_nm_grains_W_per_m_K": 3.9, "conductivity_by_axis_within_one_100_nm_grain_W_per_m_K": {"a": 4.1, "b": 3.4, "c": 4.5}, "frequency_below_which_heat_is_carried_in_100_nm_grains_cm-1": {"50%": 99, "90%": 299}, "percent_of_heat_by_the_lowest_three_branches_in_100_nm_grains": 64, "lattice_thermal_diffusivity_mm2_per_s": 1.9, "isochoric_heat_capacity_MJ_per_m3_K": 2.65, "heat_carriers": {"median_free_path_nm": 17, "median_speed_km_per_s": 3.4, "median_lifetime_ps": 4.8, "percent_of_heat_capacity_that_carries_half_the_heat": 1.1}, "frequency_below_which_heat_is_carried_cm-1": {"50%": 78, "90%": 243}, "percent_of_heat_by_frequency_cm-1": {"0 to 50": 24, "50 to 100": 37, "100 to 150": 16, "150 to 200": 8, "200 to 250": 4, "250 to 300": 2, "300 to 350": 3, "over 350": 4}, "percent_of_heat_by_branch": {"1": 18, "2": 35, "3": 19, "4": 6, "5": 3, "6": 4, "7 to 33": 15}, "modes_that_carry_the_most_heat": [{"branch": 3, "at": "q = (0, 0, 1/11)", "equivalent_wavevectors": 2, "frequency_cm-1": 52, "speed_km_per_s": 7.4, "lifetime_ps": 24, "percent_of_heat": 4.1}, {"branch": 2, "at": "q = (0, 1/5, 1/11)", "equivalent_wavevectors": 4, "frequency_cm-1": 45, "speed_km_per_s": 4.0, "lifetime_ps": 34, "percent_of_heat": 3.4}, {"branch": 3, "at": "q = (0, 1/5, 0)", "equivalent_wavevectors": 2, "frequency_cm-1": 57, "speed_km_per_s": 6.6, "lifetime_ps": 17, "percent_of_heat": 3.0}, {"branch": 2, "at": "q = (0, 0, 1/11)", "equivalent_wavevectors": 2, "frequency_cm-1": 31, "speed_km_per_s": 4.2, "lifetime_ps": 37, "percent_of_heat": 2.0}, {"branch": 2, "at": "q = (1/7, 0, −1/11)", "equivalent_wavevectors": 2, "frequency_cm-1": 34, "speed_km_per_s": 3.8, "lifetime_ps": 41, "percent_of_heat": 2.0}, {"branch": 2, "at": "q = (0, 1/5, 0)", "equivalent_wavevectors": 2, "frequency_cm-1": 34, "speed_km_per_s": 4.0, "lifetime_ps": 24, "percent_of_heat": 1.7}, {"branch": 2, "at": "q = (1/7, 1/5, 0)", "equivalent_wavevectors": 4, "frequency_cm-1": 43, "speed_km_per_s": 4.1, "lifetime_ps": 15, "percent_of_heat": 1.6}, {"branch": 3, "at": "q = (1/7, 0, −1/11)", "equivalent_wavevectors": 2, "frequency_cm-1": 62, "speed_km_per_s": 6.9, "lifetime_ps": 9.9, "percent_of_heat": 1.6}], "heat_capacity_weighted_anharmonic_linewidth_percent_of_frequency": 2.7, "cubic_forces_at_classical_thermal_displacements_percent_of_harmonic": 14, "four_phonon_percent_of_heat_carrying_phonons_scattering": 14, "tunnelling_percent_of_conductivity": 10}, "ground_state": {"method": "r²SCAN", "program": "dft", "energy_above_hull_meV_per_atom": 0, "magnetic_order": "none"}, "notes_on_the_results": {"notes": ["The direction of the lowest principal value lies along b.", "The conductivity would be 16% higher without four-phonon scattering, and unchanged in the relaxation-time approximation.", "Our own correction for the longest sound waves, which phono3py's mesh samples poorly, gives 12% of the conductivity.", "The grains' walls are taken to scatter every phonon. The conductivity in grains includes 0.50 W/(m K) of tunnelling, which was calculated again with the walls' scattering added to the modes' widths. The values by axis within one grain include tunnelling.", "Tunnelling isn't calculated again for the mean values without four-phonon scattering and with one isotope of each element, but is held at 0.49 W/(m K).", "By the fitted force constants, the lowest optical mode at Γ is 79 cm⁻¹, with 54% of its kinetic energy on O (23% on O3 and 13% on O2) and 40% on Li; and the lowest mode of the waves that double the cell, at q = (1/2, 1/2, 1/2), is 81 cm⁻¹, with 57% of its kinetic energy on O (33% on O3 and 13% on O1) and 31% on As. A mode can be low because its atoms are heavy, so these shares needn't show which atom is held most loosely.", "A separate calculation of its harmonic spectrum, by frozen waves, found no imaginary mode at its own wavevectors."]}, "run_times": {"this_property": ["Drawing of randomly displaced supercells: 2 s on 4 vCPUs (AMD EPYC).", "r²SCAN single point, 126 runs: from 8 s (33 atoms, 2×2×2 k-mesh) to 24 s (33 atoms, 24 k-points) on 4 vCPUs (AMD EPYC), summing to 31 min.", "r²SCAN single point, 20 runs (55 atoms): from 7 s (9 k-points) to 11 s (12 k-points) on 16 vCPUs (AMD EPYC), summing to 2.8 min.", "r²SCAN DFPT permittivity and Born charges with their ground state (11 atoms, 80 k-points, further k-points of its own for the field's response): 8 s on 16 vCPUs (AMD EPYC).", "phono3py and FourPhonon, phonon Boltzmann transport with three-phonon scattering and randomly sampled four-phonon processes, after a fit of force constants to given forces (11 atoms, 770 three-phonon q-points): 10 min on 16 vCPUs (AMD EPYC).", "Together these used 5.5 vCPU-hours."]}}